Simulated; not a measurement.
{"material": "amorphous P₀.₆Hf₀.₄O₂.₃ on 4H-SiC", "family": "amorphous insulators on GaN and silicon carbide", "design": {"channel": "4H-SiC", "host": "P", "guest": "Hf", "share": 0.4, "nitrogen": 0}, "what": "one cell of amorphous P₀.₆Hf₀.₄O₂.₃", "formula": "Hf12O69P18", "method": "Quenched from the melt with the learned potential PET-MAD, which also gave the vibrations, and relaxed with its cell in r²SCAN (our DFT code). The gap with vibrations is from one snapshot, so its difference from the gap at rest is noisy. A gap is at Γ. It passes over one filled level for every 20 anions, and up to as many empty ones that are spread over fewer than ten atoms. The optical permittivity is from r²SCAN in VASP.", "check_against_measurements": {"summary": "Barriers for holes were compared with 18 photoemission values from three groups, mostly of simple oxides on GaN. A change of insulator within one group's values was 0.63 eV off, against 1.03 eV for predicting no change, but among the metal oxides alone it was hardly better than predicting no change. Barriers for electrons failed the same check (1.6 eV off, no better than no change), and oxynitrides, the interface's own dipole and the other properties are unchecked.", "properties": {"barrier for holes": {"bar": "missed, with an error in a change of 0.63 eV, where 0.5 was allowed and predicting no change gives 1.03", "least_change_taken_as_resolved": "0.65 eV"}}, "failed": {"barrier for electrons": "an error in a change of 1.63 eV, against a bar of 0.50 and 1.60 for predicting no change"}}, "known_limit": "Against 12 measured cases on GaN and SiC, ten of this method's conduction edges were within about 0.8 eV, as often high as low. MgO's was about 3 eV too low, and that of an oxide of Al and Ti 1.5 eV too high. So a change in the barrier for electrons between insulators was no better than predicting none.", "caveats": ["By our own rule, a cell is partly crystallised if its cations' strongest Bragg peak is over half a perfect crystal's. Glassy ones have 0.15 to 0.4 of it, and some lie between.", "The hybrid's gaps of these glasses can miss those of real films by about 2 eV either way. Silica's is 9.9 eV against a measured 8.9 (Afanas'ev and Stesmans, 2000), and MgO's barriers on GaN are 2.3 eV for holes and 0.1 for electrons, against a measured 1.2 and 2.8 (Supardan and colleagues, 2019)."], "quench_ps": 13.8, "partly_crystallised": false, "density_g_cm3": 3.709, "optical_permittivity_zz": 2.418, "gap_ev": {"r2scan": 5.15, "hse06": 6.292, "dielectric_dependent_pbe0": 8.698, "dielectric_dependent_pbe0_with_vibrations": 8.575}, "cations": {"Hf": {"anions_around": 5.75, "median_bond_angstrom": 2.071}, "P": {"anions_around": 4.0, "median_bond_angstrom": 1.525}}, "largest_force_left_ev_angstrom": 0.049, "structure_from_learned_potential": {"lattice_angstrom": [[11.895, 0.0, 0.0], [0.0, 11.895, 0.0], [0.0, 0.0, 11.895]], "sites_fractional": [["Hf", 0.0852, 0.5048, 0.2075], ["Hf", 0.9829, 0.4144, 0.4322], ["Hf", 0.6951, 0.5088, 0.8346], ["P", 0.4573, 0.4755, 0.9968], ["P", 0.4742, 0.3072, 0.1638], ["O", 0.168, 0.3192, 0.7995], ["O", 0.3563, 0.3399, 0.2187], ["P", 0.3851, 0.302, 0.5747], ["O", 0.2004, 0.6212, 0.2695], ["O", 0.0176, 0.9352, 0.9668], ["O", 0.5239, 0.0893, 0.4381], ["O", 0.8008, 0.9601, 0.0144], ["O", 0.0059, 0.7066, 0.9084], ["Hf", 0.4148, 0.8611, 0.6028], ["O", 0.3946, 0.5657, 0.333], ["O", 0.1517, 0.1896, 0.2038], ["O", 0.5556, 0.3946, 0.2124], ["O", 0.7183, 0.313, 0.4913], ["O", 0.44, 0.5536, 0.0949], ["O", 0.3558, 0.9706, 0.4862], ["O", 0.5239, 0.7445, 0.257], ["O", 0.0238, 0.6826, 0.7008], ["Hf", 0.8801, 0.0049, 0.8735], ["O", 0.9649, 0.5273, 0.3063], ["P", 0.1135, 0.9551, 0.8846], ["O", 0.6192, 0.5277, 0.3867], ["P", 0.8089, 0.2704, 0.7775], ["P", 0.2883, 0.6694, 0.5961], ["O", 0.834, 0.7668, 0.1101], ["O", 0.1292, 0.3858, 0.3349], ["O", 0.4562, 0.3488, 0.0353], ["O", 0.895, 0.348, 0.7188], ["O", 0.3556, 0.9896, 0.7051], ["O", 0.5018, 0.1885, 0.1692], ["O", 0.066, 0.0521, 0.8083], ["P", 0.8216, 0.2501, 0.4296], ["P", 0.6768, 0.9244, 0.6906], ["O", 0.7475, 0.8127, 0.6668], ["O", 0.6444, 0.4574, 0.6873], ["O", 0.2482, 0.626, 0.4733], ["P", 0.0149, 0.7692, 0.7916], ["O", 0.6856, 0.6139, 0.1522], ["O", 0.8095, 0.6152, 0.7233], ["O", 0.3608, 0.3868, 0.6671], ["P", 0.4635, 0.8165, 0.3391], ["P", 0.0367, 0.5767, 0.9316], ["P", 0.7069, 0.6879, 0.6817], ["O", 0.6246, 0.6699, 0.7767], ["P", 0.1325, 0.2451, 0.089], ["O", 0.9302, 0.2606, 0.501], ["O", 0.3686, 0.4812, 0.9045], ["Hf", 0.6867, 0.4812, 0.5282], ["O", 0.7487, 0.3465, 0.8634], ["O", 0.7292, 0.218, 0.6916], ["O", 0.0596, 0.1806, 0.0047], ["O", 0.4157, 0.6798, 0.6022], ["O", 0.5093, 0.2949, 0.5478], ["P", 0.4168, 0.0376, 0.3953], ["P", 0.3995, 0.1092, 0.7153], ["O", 0.1281, 0.8422, 0.8099], ["O", 0.9232, 0.8568, 0.7837], ["O", 0.0638, 0.4607, 0.5741], ["O", 0.0261, 0.5721, 0.0584], ["O", 0.5077, 0.8181, 0.4577], ["O", 0.3334, 0.1179, 0.3434], ["Hf", 0.6371, 0.1639, 0.5559], ["O", 0.7681, 0.1344, 0.4307], ["P", 0.7522, 0.8807, 0.1029], ["O", 0.6726, 0.6522, 0.5653], ["O", 0.2382, 0.5872, 0.6771], ["O", 0.8652, 0.1706, 0.8399], ["O", 0.5554, 0.8829, 0.6984], ["O", 0.3406, 0.181, 0.615], ["O", 0.3546, 0.1632, 0.8219], ["O", 0.0904, 0.3653, 0.1086], ["O", 0.2241, 0.9976, 0.9266], ["O", 0.6617, 0.7966, 0.0375], ["O", 0.2512, 0.7919, 0.6082], ["P", 0.2961, 0.6408, 0.3502], ["Hf", 0.9484, 0.5063, 0.6781], ["Hf", 0.2555, 0.4552, 0.7859], ["O", 0.5708, 0.4962, 0.9425], ["O", 0.9572, 0.5073, 0.8604], ["O", 0.156, 0.555, 0.8912], ["O", 0.7274, 0.9716, 0.798], ["O", 0.8556, 0.4955, 0.5312], ["O", 0.4458, 0.9421, 0.3001], ["O", 0.8525, 0.3238, 0.3295], ["Hf", 0.2529, 0.268, 0.3202], ["Hf", 0.5505, 0.5619, 0.2462], ["O", 0.7702, 0.6213, 0.9598], ["Hf", 0.1907, 0.176, 0.8796], ["O", 0.2457, 0.249, 0.0223], ["P", 0.7369, 0.6864, 0.0617], ["O", 0.5235, 0.12, 0.6933], ["O", 0.693, 0.0019, 0.5921], ["O", 0.3124, 0.3238, 0.4719], ["O", 0.3336, 0.7689, 0.3428], ["O", 0.7169, 0.9274, 0.2097]]}, "structure_after_r2scan": {"lattice_angstrom": [[12.21, -0.007, -0.108], [-0.007, 11.745, -0.086], [-0.108, -0.086, 11.878]], "sites_fractional": [["Hf", 0.0846, 0.5036, 0.2113], ["Hf", 0.9797, 0.41, 0.4328], ["Hf", 0.6857, 0.5062, 0.833], ["P", 0.4547, 0.4666, 0.9944], ["P", 0.4694, 0.3019, 0.167], ["O", 0.1695, 0.3206, 0.7907], ["O", 0.3537, 0.3373, 0.2178], ["P", 0.3876, 0.3079, 0.5742], ["O", 0.2032, 0.6156, 0.2725], ["O", 0.023, 0.9405, 0.964], ["O", 0.5225, 0.0947, 0.4364], ["O", 0.8094, 0.9539, 0.0138], ["O", 0.0073, 0.7087, 0.9093], ["Hf", 0.4192, 0.8629, 0.6075], ["O", 0.3967, 0.5627, 0.3295], ["O", 0.1589, 0.1864, 0.1975], ["O", 0.5496, 0.3897, 0.2176], ["O", 0.7171, 0.3133, 0.4914], ["O", 0.4445, 0.5499, 0.091], ["O", 0.3629, 0.9745, 0.4909], ["O", 0.5213, 0.7444, 0.2582], ["O", 0.0181, 0.681, 0.7003], ["Hf", 0.883, 0.0062, 0.8753], ["O", 0.9659, 0.5239, 0.3065], ["P", 0.1128, 0.9588, 0.8792], ["O", 0.6192, 0.5298, 0.3847], ["P", 0.8085, 0.2712, 0.7784], ["P", 0.2917, 0.6713, 0.5981], ["O", 0.8299, 0.7606, 0.1142], ["O", 0.126, 0.3808, 0.3378], ["O", 0.4567, 0.3404, 0.0367], ["O", 0.8902, 0.3482, 0.7183], ["O", 0.3607, 0.9934, 0.7074], ["O", 0.4941, 0.1813, 0.1744], ["O", 0.0662, 0.0552, 0.8024], ["P", 0.8173, 0.2471, 0.4322], ["P", 0.6761, 0.9279, 0.6943], ["O", 0.7463, 0.8158, 0.6724], ["O", 0.6449, 0.4567, 0.6818], ["O", 0.2592, 0.6208, 0.4742], ["P", 0.0124, 0.7694, 0.7918], ["O", 0.6789, 0.6119, 0.1503], ["O", 0.8074, 0.6147, 0.726], ["O", 0.3614, 0.3939, 0.6668], ["P", 0.4611, 0.8149, 0.3414], ["P", 0.0413, 0.5779, 0.9321], ["P", 0.7084, 0.6888, 0.6845], ["O", 0.6265, 0.672, 0.7765], ["P", 0.1379, 0.2449, 0.0848], ["O", 0.924, 0.2578, 0.5042], ["O", 0.3611, 0.471, 0.9081], ["Hf", 0.6901, 0.4851, 0.5249], ["O", 0.7504, 0.3492, 0.864], ["O", 0.7287, 0.2168, 0.6933], ["O", 0.0657, 0.1814, 0.9983], ["O", 0.4155, 0.679, 0.6151], ["O", 0.5088, 0.3005, 0.55], ["P", 0.417, 0.0401, 0.3973], ["P", 0.4021, 0.1156, 0.716], ["O", 0.123, 0.8425, 0.8051], ["O", 0.9217, 0.8571, 0.7845], ["O", 0.0574, 0.4587, 0.5766], ["O", 0.0339, 0.5741, 0.0592], ["O", 0.504, 0.8146, 0.4612], ["O", 0.3326, 0.1183, 0.3454], ["Hf", 0.6343, 0.1674, 0.5572], ["O", 0.7634, 0.1308, 0.4342], ["P", 0.7558, 0.8792, 0.1016], ["O", 0.6749, 0.6558, 0.566], ["O", 0.235, 0.5931, 0.6769], ["O", 0.8661, 0.1729, 0.8418], ["O", 0.5582, 0.8855, 0.7049], ["O", 0.3447, 0.1855, 0.6139], ["O", 0.3558, 0.1709, 0.8214], ["O", 0.0961, 0.3654, 0.1087], ["O", 0.2235, 0.9987, 0.9188], ["O", 0.6647, 0.7963, 0.0345], ["O", 0.2571, 0.796, 0.6015], ["P", 0.3001, 0.637, 0.3505], ["Hf", 0.9446, 0.5069, 0.6785], ["Hf", 0.2534, 0.4587, 0.7836], ["O", 0.5603, 0.4848, 0.9311], ["O", 0.9631, 0.506, 0.861], ["O", 0.157, 0.559, 0.8901], ["O", 0.731, 0.9793, 0.7991], ["O", 0.8551, 0.4963, 0.528], ["O", 0.4437, 0.9415, 0.3032], ["O", 0.8481, 0.3172, 0.3305], ["Hf", 0.2531, 0.2683, 0.3195], ["Hf", 0.5485, 0.5611, 0.2449], ["O", 0.7649, 0.6137, 0.9615], ["Hf", 0.194, 0.1786, 0.8733], ["O", 0.2466, 0.2525, 0.018], ["P", 0.733, 0.6824, 0.0623], ["O", 0.523, 0.1265, 0.6957], ["O", 0.6857, 0.0025, 0.5931], ["O", 0.3174, 0.3284, 0.4693], ["O", 0.335, 0.7669, 0.3422], ["O", 0.7212, 0.9316, 0.2059]]}, "run_times": ["r²SCAN and HSE06 on the channel's crystal in our DFT code (8 atoms): 8 s on 16 vCPUs (Intel Xeon).", "melt, quench and vibrations of the glass with PET-MAD, 6 runs (99 atoms): 1,644 to 2,021 s each on 4 vCPUs (AMD EPYC).", "r²SCAN relaxation of the glass in our DFT code, 6 runs (99 atoms): 142 to 767 s each on 16 vCPUs (AMD EPYC, Intel Xeon).", "levels of the glass in our DFT code, once with HSE06 and twice with dielectric-dependent PBE0, 6 runs (99 atoms): 315 to 812 s each on 16 vCPUs (AMD EPYC, Intel Xeon).", "melt and quench of the insulator on the channel with PET-MAD, 10 runs (279 atoms): 966 to 2,751 s each on 16 vCPUs (AMD EPYC, Intel Xeon).", "r²SCAN relaxation of the stack in our DFT code, 10 runs (375 atoms): 264 to 653 s each on 16 vCPUs (AMD EPYC, Intel Xeon)."]}